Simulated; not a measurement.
{"formula": "CrBr3", "space_group": "R-3", "property": "relaxed structure and ground state", "method": {"name": "vdW-DF-cx", "program": "VASP 6.6.1", "in_general": "The crystal is relaxed with density functional theory in VASP, a plane-wave PAW code, using vdW-DF-cx, a nonlocal van der Waals functional, with spin. DFT starts from a learned potential's guess (PET-MAD or PET-OMat) where that lies near the starting structure, and from the starting structure too where the guess goes far. A few collinear magnetic orders are tried wherever a moment survives, and the relaxation keeps the starting symmetry unless such an order lowers it. All this is at 0 K, for perfectly ordered crystals, without zero-point energy, spin–orbit coupling or a Hubbard U. VASP gives the energies, forces and stresses, and our own optimiser moves the atoms and the cell, with the stress corrected for the finite cutoff.", "caveats": ["This functional's exchange is a GGA's, which makes a magnetic insulator's gap far too narrow, or closes it. In our test rev-vdW-DF2 gave NiCl₂ 1.0 eV, where HSE06 gave 4.2.", "It is sometimes given in P3, a subgroup of this structure's R-3."]}, "notes": ["This functional's exchange is a GGA's, which makes a magnetic insulator's gap far too narrow, or closes it. In our test rev-vdW-DF2 gave NiCl₂ 1.0 eV, where HSE06 gave 4.2."], "caution": "Some of these results are doubtful; see the notes after them.", "structure": {"cell": {"a": 6.299, "c": 18.304}, "sites": [["Cr", "6c", 0, 0, 0.1664], ["Br", "18f", -0.0181, 0.3161, 0.0887]], "relaxed_in": "vdW-DF-cx", "starting_structure": "a measured one from the Crystallography Open Database", "before_relaxation": {"space_group": "R-3", "cell": {"a": 6.26, "c": 18.2}, "sites": [["Cr", "6c", 0, 0, 0.1667], ["Br", "18f", 0, 0.3333, 0.0887]]}}, "values": {"volume_Å3_per_atom": 26.21, "density_g_per_cm3": 4.62, "formation_energy_eV_per_atom": -0.782, "band_gap_eV": 1.33, "least_direct_gap_eV": 1.41, "magnetic_order": "ferromagnetic", "net_spin_moment_μB_per_formula_unit": 3.0, "largest_atomic_spin_moment_μB": 2.8}, "measured": ["Measured at an unlisted temperature: a = 6.260 Å and c = 18.200 Å (Kongelige Norske Videnskapers Selskab, Forhandlinger 5, 42, 1932; COD 1010151). Cells that old were often given in kX units, and so may be 0.2% too short. The relaxed volume is 1.8% larger. In the measured cell, the relaxed fractional coordinates put every atom within 0.12 Å of its measured place."], "notes_on_the_results": {"notes": ["Relaxed CrBr₃: space group R-3, 8 atoms in the primitive cell, 26.21 Å³ per atom, 4.62 g/cm³", "Neighbours: Cr has 6 Br (3 at 2.49 and 3 at 2.50 Å) [CrBr₆ octahedron, angles 86 to 93°]. Br has 2 Cr at 2.49 and 2.50 Å (94° apart). The shortest Cr–Cr distance is 3.64 Å.", "The strongest bonds, judged by their lengths, form layers, and the shortest contact between those is Br–Br at 3.84 Å.", "DFT ends in this structure both from the starting structure and from a learned potential's guess.", "Formation energy: −0.782 eV per atom, from antiferromagnetic bcc Cr (space group Im-3m) and solid Br₂ (space group Cmce).", "Magnetism: undecided, since the lowest states are too close to rank with confidence. One has opposed spins and no net moment, and the results here are for another, which is ferromagnetic, with a net moment of 3.00 μB per formula unit (μ₀M = 0.334 T). The moments within atomic spheres, whose radii are about 0.4 of each atom's shortest bond and so grow with it, are Cr 2.80, Br −0.04 μB.", "This is the lowest state found from ten collinear starts. On the structure relaxed from parallel spins, rougher runs with fewer k-points give the states these energies in meV per Cr, by the share of Cr–Cr pairs that are opposed: parallel, 0; none at 3.64 Å and half at 6.09 Å, +0.9; none at 3.64 Å and all at 6.09 Å, +2.2; 1/3 at 3.64 Å and none at 6.09 Å, +8.2; all at 3.64 Å and all at 6.09 Å, +18.1. With each relaxed and with the full k-points, the best other state of short period lies 2.2 meV per Cr higher. An order that turns over less often, as with two layers up and two down, or unevenly, as with one spin in four, lies closer to parallel spins, at +1.0 meV per Cr with the full k-points, but isn't counted as the best other state. The gap depends on the order: in vdW-DF-cx and on the same k-points, the other state, with opposed spins and no net moment, has a gap that is 0.08 eV wider. In the rougher runs, an opposed order at +2.2 meV per Cr has a gap in vdW-DF-cx that is 0.19 eV wider than parallel spins'. The list leaves out further states, from +8.4 up.", "Band gap (vdW-DF-cx): 1.33 eV, indirect, from the zone-boundary point k = (0.5, 0, 0.5) to a point near k = (0.19, 0.27, 1.04). Both edges belong to the majority spin. The least direct gap within one spin is 1.41 eV, at a point near k = (0.33, 0.13, 0.93). Here k is in the reciprocal axes of the conventional cell."]}, "run_times": {"this_calculation": ["VASP, vdW-DF-cx single point, 7 runs (8 atoms, light settings): from 28 s (25 k-points) to 71 s (4×4×4 k-mesh, spin-polarised) on 16 vCPUs, summing to 4.8 min.", "VASP, vdW-DF-cx single point, 7 runs (16 k-points, spin-polarised, light settings): from 55 s (16 atoms) to 3.7 min (32 atoms) on 32 vCPUs, summing to 11 min.", "The learned potential PET-OMat, finite-difference Hessian to precondition DFT's relaxation, 6 runs: from 8 s (8 atoms) to 13 s (16 atoms) on 4 vCPUs, summing to 61 s.", "VASP, vdW-DF-cx relaxation, 4 runs (8 atoms, spin-polarised): from 2.4 min (16 k-points, 4 steps) to 5.9 min (25 k-points, 8 steps) on 16 vCPUs, summing to 16 min.", "VASP, vdW-DF-cx relaxation, 2 runs (spin-polarised, 3 steps): 5.0 min (16 atoms, 50 k-points) and 24 min (32 atoms, 25 k-points) on 32 vCPUs (AMD EPYC).", "VASP, vdW-DF-cx single point with band energies, 2 runs (8 atoms, 100 k-points, spin-polarised): 3.1 min (bands at 64 k-points) and 5.4 min (bands at 180 k-points) on 16 vCPUs (AMD EPYC).", "Together these used 29 vCPU-hours."]}}